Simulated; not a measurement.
{"material": "amorphous SiO₂/largely crystalline HfO₂ with an oxide layer of 50% Na and 50% Zr", "family": "dipole layers between amorphous silica and largely crystalline hafnia", "design": {"dopant": "Zr", "codopant": "Na", "share": 50}, "added_cations_1e14_per_cm2": {"Na": 3.63, "Zr": 3.63}, "method": "Learned potentials made this structure. NEP89 quenched the two films, and PET-MAD relaxed them, and then, with every mass set to 25 u, melted the middle of the stack at 5000 K, held it at 3200 K for 4.5 ps, cooled it to 1400 K in 9 ps and then to 100 K, and relaxed it. r²SCAN at 500 eV (PAW, Γ point, dipole correction) then relaxed it for up to 12 steps, towards 0.12 eV/Å. Atoms tagged 0 stayed where the potentials put them, and those tagged 2 moved as one body. The undoped stacks' and crystalline oxides' values were calculated beforehand in the DFT code, with the same PAW files. A threshold shift is the vacuum step of a blank, which is the same stack with a layer of HfO₂, less this stack's.", "check_against_measurements": "This method missed its check: for six elements, differences between mean shifts were 0.32 V off, where 0.25 was allowed and predicting no change gives 0.44. That supports a large change's direction, and not its size. The other quantities are unchecked. No measured shift was compared for Na. No measured shift was compared for Zr.", "limits": "There is no silicon channel, gate metal or fixed charge, and the layer was put at the interface by hand. The potentials have no explicit long-range electrostatics. PET-MAD's energies favour large dipoles more than r²SCAN's do, so it probably exaggerates differences between layers. The slab's free faces can set its gap. The melt's height is fixed by an assumed volume for each oxide, which the added thickness mostly repeats.", "note": "This is one small glass. Its step scatters from glass to glass by 0.6 to 1.2 V, depending on the layer, so only the mean of many is a prediction. A state's shares are as the DFT code divides it among the atoms, and another division would give other shares.", "zero_of_the_shifts": "The blank only adds HfO₂ to HfO₂, which should shift nothing, yet its vacuum step lies 0.26 ± 0.05 V from that of the stack with no layer, for an unknown cause. So the zero of these shifts is unsure by about that much, and those from the blank were mostly more negative than the measured ones.", "threshold_shift_of_all_cells_V": {"mean": -0.966, "standard_error": 0.083, "cells": 127, "mean_from_the_stack_with_no_layer": -0.701}, "r2SCAN": {"vacuum_step_hafnia_less_silica_eV": -1.558, "slab_gap_eV": 3.101, "highest_filled_state_shares": {"O": 0.94, "Si": 0.05, "Hf": 0.0, "Zr": 0.0, "Na": 0.01}, "lowest_empty_state_shares": {"O": 0.39, "Si": 0.0, "Hf": 0.33, "Zr": 0.26, "Na": 0.02}, "threshold_shift_V": -0.034, "largest_force_left_eV_per_angstrom": 0.071, "dopants": {"Na": {"effective_coordination_number": 4.28, "oxygen_bond_angstrom": 2.395, "share_of_its_oxygens_on_Si": 0.42, "share_of_its_oxygens_on_Hf": 0.58}, "Zr": {"effective_coordination_number": 4.89, "oxygen_bond_angstrom": 2.05, "share_of_its_oxygens_on_Si": 0.18, "share_of_its_oxygens_on_Hf": 0.76}}, "Si_O_Si_bridges": 45, "oxygens_on_one_Si": 6, "O_O_bonds": 0}, "structure_from_the_learned_potentials": {"cell_angstrom": [10.5, 10.5, 29.0], "elements": "O O O Si O O Si O O Si Si Si O O Si Si O Si O Si O Si Si Si O O Si O Si O O O Si Si O O Si O O Si O O Si O O O O O O O O O O Si O Si Si O O Si O O O O O O O O Si O O O O O O O Hf Hf Hf Hf Hf Hf O Hf O Hf O O O O Hf O Hf O O O Hf O O Hf O O O O O O Hf Hf O O O O Hf Hf O O O O O O O O O O Hf O O O O O Hf Hf Hf Hf O Hf O Hf O O O O O Hf Zr O Na Na Zr O Na Zr O Na O O O O O O O Zr", "tags": "100100001000001110111101111100100010100001000010111100110001100001110101211222212111111212221122221122111111212121212111212221212211222212121221111111111111111111", "positions_angstrom": [[9.977, 9.224, 16.015], [1.394, 6.51, 7.607], [8.62, 4.161, 5.35], [0.903, 5.871, 10.695], [8.257, 10.079, 8.889], [5.277, 7.773, 5.822], [3.845, 8.242, 6.39], [9.301, 0.424, 6.788], [4.97, 8.202, 10.364], [4.896, 7.31, 9.1], [1.675, 0.043, 8.975], [8.517, 4.153, 8.478], [9.757, 8.275, 7.521], [2.667, 0.768, 7.938], [8.644, 10.094, 10.513], [7.15, 2.243, 11.241], [5.95, 1.81, 12.209], [6.628, 7.547, 6.675], [4.354, 5.641, 9.796], [1.108, 0.16, 11.632], [3.963, 2.814, 10.036], [8.467, 7.783, 12.541], [4.367, 3.67, 6.392], [5.05, 1.456, 13.491], [10.239, 10.15, 10.938], [10.246, 5.002, 11.471], [8.61, 4.958, 11.368], [1.602, 9.462, 12.642], [2.022, 5.938, 6.225], [6.277, 7.185, 8.242], [8.055, 8.822, 11.338], [3.202, 4.806, 6.258], [3.911, 0.792, 6.928], [8.727, 9.536, 7.439], [6.513, 2.471, 9.761], [3.847, 7.892, 7.993], [1.144, 7.885, 12.821], [3.892, 2.138, 5.97], [4.679, 3.568, 7.982], [0.535, 7.675, 8.328], [0.061, 2.708, 6.519], [7.948, 3.536, 11.858], [7.195, 4.681, 6.02], [7.486, 8.92, 6.608], [1.434, 8.998, 8.572], [0.747, 5.16, 5.508], [4.807, 9.85, 18.006], [3.81, 9.864, 6.147], [0.158, 6.973, 9.748], [8.121, 0.977, 11.136], [8.017, 8.188, 14.022], [1.139, 1.695, 12.166], [7.202, 4.192, 7.558], [10.064, 4.243, 6.169], [8.014, 6.253, 12.137], [3.424, 4.386, 10.314], [5.148, 2.332, 8.91], [7.341, 6.294, 5.959], [0.371, 0.977, 8.774], [2.307, 2.722, 12.758], [2.262, 0.116, 10.472], [2.702, 7.331, 5.635], [9.688, 4.899, 7.621], [8.979, 2.593, 8.594], [5.714, 4.137, 5.542], [1.885, 4.858, 9.894], [2.969, 4.022, 11.957], [8.242, 4.988, 9.802], [9.943, 1.676, 7.643], [2.941, 9.566, 16.171], [5.21, 1.019, 7.924], [7.979, 7.053, 17.338], [10.015, 0.788, 23.65], [1.178, 9.499, 17.97], [10.387, 1.746, 16.136], [1.266, 3.181, 21.634], [3.018, 4.599, 22.116], [1.265, 1.936, 23.222], [8.271, 7.181, 23.225], [8.184, 3.154, 19.519], [6.517, 4.6, 22.115], [6.697, 0.419, 18.376], [3.505, 1.686, 13.064], [8.33, 8.166, 19.522], [5.556, 2.038, 17.674], [1.403, 3.055, 19.563], [6.513, 9.589, 19.956], [8.277, 8.43, 21.643], [1.494, 6.9, 17.396], [1.267, 5.709, 21.835], [10.018, 9.845, 22.128], [1.269, 8.43, 21.642], [3.023, 5.628, 18.151], [9.998, 7.042, 19.506], [10.021, 8.477, 23.605], [3.017, 8.479, 23.598], [8.267, 1.934, 23.22], [3.015, 3.231, 23.59], [6.554, 7.098, 19.565], [6.549, 5.649, 17.953], [10.016, 3.23, 23.596], [4.766, 0.46, 21.831], [10.011, 9.574, 20.024], [3.073, 1.783, 16.597], [6.84, 10.408, 16.245], [2.898, 7.084, 19.648], [4.758, 8.198, 19.449], [4.814, 3.414, 16.291], [4.768, 5.713, 21.827], [3.151, 4.566, 16.093], [6.514, 3.23, 23.586], [2.931, 4.401, 19.949], [3.015, 9.847, 22.124], [2.848, 0.282, 18.182], [3.022, 6.036, 23.644], [6.532, 4.39, 19.958], [8.269, 0.457, 21.836], [10.058, 3.879, 19.966], [0.99, 1.389, 18.516], [3.25, 1.829, 19.464], [3.016, 0.79, 23.646], [1.62, 7.468, 14.308], [1.264, 0.458, 21.837], [4.764, 3.187, 21.632], [6.516, 9.848, 22.124], [6.574, 1.786, 19.931], [6.518, 6.037, 23.643], [5.889, 8.037, 15.666], [8.272, 3.181, 21.634], [8.269, 5.71, 21.832], [7.853, 8.556, 15.992], [4.938, 2.933, 19.566], [4.765, 1.936, 23.216], [4.77, 7.183, 23.222], [10.017, 6.035, 23.648], [10.018, 4.596, 22.12], [8.5, 1.57, 18.24], [1.268, 7.182, 23.226], [4.707, 4.376, 18.181], [6.519, 8.479, 23.596], [2.996, 9.616, 19.907], [4.768, 8.435, 21.64], [6.514, 0.79, 23.644], [1.127, 8.183, 19.577], [9.997, 0.337, 17.543], [6.226, 4.745, 16.146], [4.228, 9.648, 11.671], [7.974, 2.88, 16.078], [1.332, 8.385, 16.106], [8.304, 9.526, 17.996], [9.998, 5.559, 17.893], [1.566, 2.918, 16.12], [1.775, 6.763, 11.8], [2.796, 5.472, 13.913], [8.128, 4.35, 17.958], [5.073, 10.374, 13.834], [5.496, 2.358, 14.731], [1.338, 4.114, 17.826], [4.653, 6.869, 17.876], [10.082, 7.778, 12.597], [1.695, 3.338, 14.126], [4.983, 9.67, 15.734]]}, "structure_after_r2SCAN": {"cell_angstrom": [10.5, 10.5, 29.0], "elements": "O O O Si O O Si O O Si Si Si O O Si Si O Si O Si O Si Si Si O O Si O Si O O O Si Si O O Si O O Si O O Si O O O O O O O O O O Si O Si Si O O Si O O O O O O O O Si O O O O O O O Hf Hf Hf Hf Hf Hf O Hf O Hf O O O O Hf O Hf O O O Hf O O Hf O O O O O O Hf Hf O O O O Hf Hf O O O O O O O O O O Hf O O O O O Hf Hf Hf Hf O Hf O Hf O O O O O Hf Zr O Na Na Zr O Na Zr O Na O O O O O O O Zr", "tags": "100100001000001110111101111100100010100001000010111100110001100001110101211222212111111212221122221122111111212121212111212221212211222212121221111111111111111111", "positions_angstrom": [[9.979, 9.292, 15.964], [1.394, 6.51, 7.607], [8.62, 4.161, 5.35], [0.907, 5.868, 10.672], [8.257, 10.079, 8.889], [5.277, 7.773, 5.822], [3.845, 8.242, 6.39], [9.301, 0.424, 6.788], [4.976, 8.198, 10.366], [4.896, 7.31, 9.1], [1.675, 0.043, 8.975], [8.517, 4.153, 8.478], [9.757, 8.275, 7.521], [2.667, 0.768, 7.938], [8.623, 10.078, 10.509], [7.148, 2.244, 11.221], [5.921, 1.878, 12.179], [6.628, 7.547, 6.675], [4.344, 5.651, 9.77], [1.078, 0.174, 11.616], [3.962, 2.816, 10.026], [8.461, 7.765, 12.52], [4.367, 3.67, 6.392], [4.995, 1.474, 13.42], [10.215, 10.153, 10.927], [10.26, 4.995, 11.458], [8.626, 4.947, 11.358], [1.572, 9.471, 12.627], [2.022, 5.938, 6.225], [6.277, 7.185, 8.242], [8.053, 8.785, 11.31], [3.202, 4.806, 6.258], [3.911, 0.792, 6.928], [8.727, 9.536, 7.439], [6.524, 2.488, 9.738], [3.847, 7.892, 7.993], [1.134, 7.885, 12.795], [3.892, 2.138, 5.97], [4.679, 3.568, 7.982], [0.535, 7.675, 8.328], [0.061, 2.708, 6.519], [7.978, 3.517, 11.832], [7.195, 4.681, 6.02], [7.486, 8.92, 6.608], [1.434, 8.998, 8.572], [0.747, 5.16, 5.508], [4.813, 9.923, 17.956], [3.81, 9.864, 6.147], [0.146, 6.968, 9.738], [8.071, 0.942, 11.149], [8.006, 8.198, 13.989], [1.087, 1.718, 12.124], [7.202, 4.192, 7.558], [10.064, 4.243, 6.169], [8.023, 6.224, 12.148], [3.42, 4.394, 10.282], [5.148, 2.332, 8.91], [7.341, 6.294, 5.959], [0.371, 0.977, 8.774], [2.271, 2.738, 12.698], [2.247, 0.121, 10.474], [2.702, 7.331, 5.635], [9.688, 4.899, 7.621], [8.979, 2.593, 8.594], [5.714, 4.137, 5.542], [1.88, 4.859, 9.853], [2.949, 4.039, 11.915], [8.247, 4.996, 9.797], [9.943, 1.676, 7.643], [2.948, 9.62, 16.122], [5.21, 1.019, 7.924], [7.98, 7.114, 17.282], [10.022, 0.813, 23.59], [1.18, 9.548, 17.909], [10.407, 1.809, 16.108], [1.272, 3.206, 21.574], [3.025, 4.624, 22.055], [1.272, 1.961, 23.162], [8.278, 7.206, 23.165], [8.195, 3.21, 19.452], [6.524, 4.625, 22.055], [6.706, 0.484, 18.335], [3.453, 1.677, 12.977], [8.331, 8.21, 19.461], [5.578, 2.113, 17.622], [1.41, 3.101, 19.507], [6.521, 9.632, 19.9], [8.284, 8.455, 21.582], [1.496, 6.965, 17.346], [1.274, 5.734, 21.775], [10.025, 9.87, 22.068], [1.276, 8.456, 21.582], [3.025, 5.686, 18.104], [9.999, 7.092, 19.447], [10.028, 8.502, 23.544], [3.024, 8.504, 23.538], [8.274, 1.959, 23.16], [3.022, 3.256, 23.53], [6.554, 7.146, 19.503], [6.556, 5.704, 17.884], [10.023, 3.255, 23.535], [4.773, 0.486, 21.771], [10.018, 9.62, 19.957], [3.054, 1.844, 16.567], [6.859, 10.483, 16.179], [2.902, 7.132, 19.595], [4.764, 8.252, 19.384], [4.82, 3.476, 16.238], [4.776, 5.738, 21.767], [3.156, 4.619, 16.024], [6.521, 3.255, 23.526], [2.942, 4.445, 19.896], [3.022, 9.872, 22.064], [2.84, 0.334, 18.138], [3.029, 6.061, 23.583], [6.538, 4.434, 19.897], [8.276, 0.482, 21.776], [10.063, 3.928, 19.909], [0.978, 1.419, 18.51], [3.26, 1.889, 19.393], [3.023, 0.816, 23.586], [1.64, 7.476, 14.274], [1.271, 0.484, 21.777], [4.771, 3.212, 21.572], [6.523, 9.873, 22.063], [6.576, 1.833, 19.885], [6.525, 6.062, 23.582], [5.883, 8.12, 15.637], [8.279, 3.206, 21.574], [8.276, 5.735, 21.771], [7.849, 8.62, 15.941], [4.945, 2.993, 19.504], [4.772, 1.962, 23.156], [4.777, 7.208, 23.161], [10.024, 6.06, 23.587], [10.025, 4.621, 22.06], [8.507, 1.629, 18.182], [1.275, 7.207, 23.166], [4.707, 4.445, 18.12], [6.526, 8.504, 23.535], [2.996, 9.661, 19.85], [4.775, 8.46, 21.579], [6.521, 0.815, 23.584], [1.127, 8.229, 19.513], [10.0, 0.385, 17.492], [6.242, 4.787, 16.077], [4.155, 9.572, 11.7], [7.994, 2.962, 16.011], [1.337, 8.444, 16.05], [8.3, 9.581, 17.947], [10.005, 5.615, 17.815], [1.575, 2.992, 16.062], [1.777, 6.775, 11.767], [2.84, 5.502, 13.843], [8.137, 4.41, 17.9], [5.054, 10.392, 13.757], [5.39, 2.37, 14.681], [1.353, 4.169, 17.78], [4.652, 6.937, 17.813], [10.074, 7.756, 12.593], [1.681, 3.372, 14.064], [4.992, 9.762, 15.688]]}, "run_times": ["melt and quench of 2 cells with the learned potential PET-MAD, 64 runs (162 atoms): 2,088 to 6,656 s each on 4 vCPUs (AMD EPYC, Intel Xeon).", "r²SCAN relaxation, 127 runs (162 atoms): 109 to 982 s each on 16 vCPUs (AMD EPYC, Intel Xeon).", "HSE06 single point, 4 runs (162 atoms): 477 to 1,001 s each on 16 vCPUs (AMD EPYC, Intel Xeon)."]}